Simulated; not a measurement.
{"series": "Capture at the levels of C_Al–Mg_Al in α-Al₂O₃", "what_changes": "the charge", "about": "These values are gathered from the members' own records, and the series may have further members that aren't given here. A pair of members is compared in the methods that have both. The methods disagree on it if two put it in opposite orders, each by more than any stated margin, and it's otherwise too close to tell if one is within that margin. Signs are counted likewise. A percentage is null where the mean size is within the margin. Agreement between methods doesn't show that they're right.", "quantities": [{"quantity": "the level above the valence band, in eV", "methods_and_checks": ["DFT, in supercells of 120 to 224 sites, with the screened hybrid HSE06, r²SCAN with 1/ε∞ of exact exchange (DD-r²SCAN), the middle-range hybrid HISS and plain r²SCAN. Each has its own band edges and its own curves, along the line between the two charges' minima. A small v is a vacancy. HSE06's levels passed their lab check, missing 55 measured ones, mostly in Si, Ge and GaN, by 0.13 eV on average (10% of the gap), while HISS's and r²SCAN's failed it. HSE06's differences within a host missed by 0.14 eV, nearly their own mean size, its only three in oxides were about 0.4 eV too shallow, and no gate oxide or silicon nitride was checked."], "members": [{"member": "(+3/+2)", "note": "Its own record has further notes. It's outside the gap in r²SCAN.", "HSE06": 0.12, "DD-r²SCAN": 1.14, "HISS": 0.5, "r²SCAN": -0.47}, {"member": "(+2/+1)", "note": "Its own record has further notes. It's outside the gap in r²SCAN.", "HSE06": 0.59, "DD-r²SCAN": 1.65, "r²SCAN": -0.02}, {"member": "(+1/0)", "note": "Its own record has further notes.", "HSE06": 0.97, "DD-r²SCAN": 2.06, "HISS": 1.5, "r²SCAN": 0.34}, {"member": "(0/-1)", "HSE06": 5.21, "DD-r²SCAN": 6.16, "HISS": 5.8, "r²SCAN": 4.26}, {"member": "(-1/-2)", "note": "Its own record has further notes. In C_Al–Mg_Al(-1), C has left its site. In C_Al–Mg_Al(-2), C has left its site.", "HSE06": 5.43, "DD-r²SCAN": 6.67, "HISS": 6.2, "r²SCAN": 4.65}]}, {"quantity": "the mean of the two charges' relaxation energies, in eV", "methods_and_checks": ["DFT, in supercells of 120 to 224 sites, with the screened hybrid HSE06, r²SCAN with 1/ε∞ of exact exchange (DD-r²SCAN), the middle-range hybrid HISS and plain r²SCAN. Each has its own band edges and its own curves, along the line between the two charges' minima. A small v is a vacancy. These missed their lab check: 20 in HSE06, mostly in GaN, were too large by 0.17 eV on average (53% of their mean), as an offset and not a factor, though changes within a host were good to 28%."], "members": [{"member": "(+3/+2)", "note": "Its own record has further notes. HSE06's and r²SCAN's rest on an extended curve.", "HSE06": 1.16, "DD-r²SCAN": 1.56, "HISS": 1.55, "r²SCAN": 0.62}, {"member": "(+2/+1)", "note": "Its own record has further notes. HSE06's, HISS's and r²SCAN's rest on an extended curve.", "HSE06": 1.34, "HISS": 1.68, "r²SCAN": 0.89}, {"member": "(+1/0)", "note": "Its own record has further notes. HSE06's, HISS's and r²SCAN's rest on an extended curve.", "HSE06": 1.4, "r²SCAN": 1.02}, {"member": "(0/-1)", "DD-r²SCAN": 2.19, "HISS": 2.14, "r²SCAN": 1.97}, {"member": "(-1/-2)", "note": "Its own record has further notes. In C_Al–Mg_Al(-1), C has left its site. In C_Al–Mg_Al(-2), C has left its site.", "HSE06": 2.73, "DD-r²SCAN": 2.94, "HISS": 2.92, "r²SCAN": 2.7}]}, {"quantity": "the classical barrier to capturing an electron, in eV, where the level is in the gap and the curves give one under 2.5", "methods_and_checks": ["DFT, in supercells of 120 to 224 sites, with the screened hybrid HSE06, r²SCAN with 1/ε∞ of exact exchange (DD-r²SCAN), the middle-range hybrid HISS and plain r²SCAN. Each has its own band edges and its own curves, along the line between the two charges' minima. A small v is a vacancy. These missed their lab check: half of 16 in HSE06 were 0.12 to 2.3 eV where the measured activation energy is under 0.09, so a high one doesn't show that the real capture is slow."], "members": [{"member": "(+3/+2)", "note": "Its own record has further notes. HSE06's is over 2.5."}, {"member": "(+2/+1)", "note": "Its own record has further notes. HSE06's is over 2.5. In HSE06 the carrier moves to other atoms on the way to the conduction band, and the curves follow it."}, {"member": "(+1/0)", "note": "Its own record has further notes. HSE06's is over 2.5."}, {"member": "(0/-1)"}, {"member": "(-1/-2)", "note": "Its own record has further notes. In C_Al–Mg_Al(-1), C has left its site. In C_Al–Mg_Al(-2), C has left its site.", "HSE06": 0.0, "DD-r²SCAN": 0.07, "HISS": 0.03, "r²SCAN": 0.0}]}, {"quantity": "the classical barrier to capturing a hole, in eV, where the level is in the gap and the curves give one under 2.5", "methods_and_checks": ["DFT, in supercells of 120 to 224 sites, with the screened hybrid HSE06, r²SCAN with 1/ε∞ of exact exchange (DD-r²SCAN), the middle-range hybrid HISS and plain r²SCAN. Each has its own band edges and its own curves, along the line between the two charges' minima. A small v is a vacancy. These missed their lab check: half of 16 in HSE06 were 0.12 to 2.3 eV where the measured activation energy is under 0.09, so a high one doesn't show that the real capture is slow."], "members": [{"member": "(+3/+2)", "note": "Its own record has further notes.", "DD-r²SCAN": 0.03}, {"member": "(+2/+1)", "note": "Its own record has further notes. HSE06's and HISS's rest on an extended curve.", "DD-r²SCAN": 0.0, "HISS": 0.05}, {"member": "(+1/0)", "note": "Its own record has further notes. HSE06's, DD-r²SCAN's, HISS's and r²SCAN's rest on an extended curve.", "HSE06": 0.02, "DD-r²SCAN": 0.04, "HISS": 0.0, "r²SCAN": 0.08}, {"member": "(0/-1)"}, {"member": "(-1/-2)", "note": "Its own record has further notes. In C_Al–Mg_Al(-1), C has left its site. In C_Al–Mg_Al(-2), C has left its site. HSE06's and r²SCAN's rest on an extended curve."}]}]}